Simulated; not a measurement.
{"formula": "Ge3TeSe2", "space_group": "P2_1/m", "property": "electric field gradients and quadrupole couplings", "method": {"name": "r²SCAN+rVV10", "program": "dft", "known_error": "In our tests on 74 crystals, 83 quadrupole couplings of various elements lay typically 10% from the measured ones, and within 25% four times in five, though small ones can be far off."}, "notes": ["The gradients are for atoms at rest. Vzz is the tensor's principal value of largest size. A coupling is the size of eQVzz/h, for the isotope's tabulated quadrupole moment Q (Stone, IAEA, INDC(NDS)-0833, 2021). A site's number counts its element's sites in the structure's order.", "Spin–orbit coupling is left out, which can move the gradients at and beside Te. In our tests it moved some heavy elements' by next to nothing, and Bi's in Bi₂Se₃ by over half."], "caution": "The crystal's structure or ground state is in some doubt; see the notes after the results.", "values": {"sites": {"Ge1": {"Vzz_1e21_V_per_m2": -6.26, "asymmetry": 0.23, "Vzz_axis": "at 44° to its shortest bond (to Se)", "isotope": "73Ge", "quadrupole_coupling_size_MHz": 29.7, "highest_NQR_line_MHz": 4.93}, "Ge2": {"Vzz_1e21_V_per_m2": 6.61, "asymmetry": 0.78, "Vzz_axis": "at 78° to its shortest bond (to Te)", "isotope": "73Ge", "quadrupole_coupling_size_MHz": 31.3, "highest_NQR_line_MHz": 4.95}, "Ge3": {"Vzz_1e21_V_per_m2": -6.03, "asymmetry": 0.28, "Vzz_axis": "at 45° to its shortest bond (to Se)", "isotope": "73Ge", "quadrupole_coupling_size_MHz": 28.6, "highest_NQR_line_MHz": 4.73}, "Te": {"Vzz_1e21_V_per_m2": -6.82, "asymmetry": 0.58}, "Se1": {"Vzz_1e21_V_per_m2": 5.38, "asymmetry": 0.49}, "Se2": {"Vzz_1e21_V_per_m2": 4.18, "asymmetry": 0.15}}}, "structure": {"cell": {"a": 6.045, "b": 3.93, "c": 12.611, "beta": 96.72}, "sites": [["Ge", "2e", 0.1502, 0.25, 0.156], ["Ge", "2e", 0.2141, 0.25, 0.5104], ["Ge", "2e", 0.3569, 0.25, 0.838], ["Te", "2e", 0.5564, 0.25, 0.3721], ["Se", "2e", 0.7632, 0.25, 0.0467], ["Se", "2e", 0.9708, 0.25, 0.7276]], "relaxed_in": "r²SCAN+rVV10", "starting_structure": "a calculated one from the Alexandria database"}, "ground_state": {"method": "r²SCAN+rVV10", "program": "dft", "energy_above_hull_meV_per_atom": 76, "magnetic_order": "none"}, "notes_on_the_results": {"notes": ["By Löwdin's projections, Ge1's p orbital along the axis of Vzz holds 0.75 electrons, and the two across it 0.62 each on average; Ge2's p orbital along the axis of Vzz holds 0.66 electrons, and the two across it 0.76 each on average; Ge3's p orbital along the axis of Vzz holds 0.76 electrons, and the two across it 0.63 each on average. These counts move charge from anions to cations, so they compare only between sites with like neighbours, and to about 0.03 electron. In our tests an imbalance of under 0.2 electron followed the gradient poorly.", "The remaining notes are on the crystal's structure and ground state.", "The crystal's relaxation moved far from the starting structure.", "Another structure of this formula, one from OQMD in space group P3m1, lies 21 meV per atom below the crystal.", "In r²SCAN+rVV10, a gap as narrow as this crystal's is often half the real one, or less."]}, "run_times": {"this_property": ["r²SCAN+rVV10 single point with electric field gradients (12 atoms, 140 k-points): 12 s on 16 vCPUs (AMD EPYC).", "r²SCAN+rVV10 single point (12 atoms, 140 k-points): 15 s on 16 vCPUs (AMD EPYC).", "Together these used 7.2 vCPU-minutes."]}}